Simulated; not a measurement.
{"material": "Bi(0001) on Ti-ended Ti₂AlC(0001) (211 MAX structure)", "family": "metal films on conducting carbides and nitrides", "design": {"metal": "Bi(0001)", "substrate": "Ti2AlC(0001):Ti"}, "interface": "Bi(0001) on Ti-ended Ti₂AlC(0001) (211 MAX structure)", "metal_structure": "α-arsenic", "model": "A clean film on a clean face, at 0 K. It is strained to a common cell with at least six of its atoms to a layer, and never to a smaller one or a multiple of that, even where the two lattices match, so it usually meets the face at many different sites. The work of adhesion is the work to part them, or twice the metal's surface energy if that is less. The contact angle follows from it by the Young–Dupré equation.", "method": "r²SCAN+rVV10 with PAW at 450 eV, in the DFT code. The learned potential PET-MAD searched for the face's reconstruction and the film's placing, and DFT relaxed the lowest that it found, with the ceramic's lower half held and the film's outer layers rigid. There is no dipole correction. Each material's crystal and surface energy, and an insulator's band edges, were calculated once beforehand, and aren't among this design's timed runs.", "check_against_measurements": {"summary": "The work of adhesion was compared with published wetting, mostly read at second hand (Samsonov 1980, Xiao 1996, Nicholas 1998, Frage 2002, and others). Nearly all is of liquid drops, whose works were divided by 0.78, the median ratio of the liquids' measured tensions to the calculated surface energies. Only six pairs on these crystals were scored, too few for a verdict. Changes between Ag, Cu, Co and Ni on TiN were 0.89 J/m² off, against 1.68 for predicting none. The one change of substrate was 2.7 J/m² off, against a single doubtful angle for Co on ZrN, so the least change is supported only for a change of metal. On TiN and TiC, Ag, Cu, Co and Sn came out 0.5 to 1.2 J/m² too high. Pairs that reacted in the laboratory or were disputed were left out, though some are allowed here, such as Co on TiC. The angle was not scored, and the height is unchecked. Those six are all on the rock salt structure. Two that were found later, Cu on Mo₂C and Ag on Ti₂SnC, were missed by 0.1 and 0.2 J/m². The second was calculated to wet fully, so its value is just twice silver's surface energy. The other structures are unchecked, as are films of Sb, Bi and compounds.", "properties": {"work of adhesion": {"bar": "missed, with an error in a change of 1.30 J/m² where at most 0.45 was allowed, on 4 independent changes where 8 were needed", "least_change_taken_as_resolved": "1.5 J/m²"}}}, "warnings": ["This face's ending names its highest atoms, or an ionic crystal's highest cation, which needn't make up its whole outer plane.", "There is no spin–orbit coupling, which weakens the bonds of metallic bismuth, and lowers the conduction edge of a compound of lead or bismuth."], "caution": "Some of these results are doubtful; see the notes after them.", "work_of_adhesion_J_per_m2": 0.62, "work_to_part_J_per_m2": 2.59, "work_to_part_before_sides_relax_J_per_m2": 3.53, "work_to_part_by_PET_MAD_J_per_m2": 1.68, "given_back_as_sides_relax_J_per_m2": {"film": 0.92, "ceramic": 0.02}, "contact_angle_degrees": 0, "metal_surface_energy_J_per_m2": 0.31, "ceramic_surface_energy_mean_of_both_faces_J_per_m2": 2.33, "first_layer_above_highest_ceramic_atom_angstrom": 2.33, "first_layer_to_nearest_ceramic_atom": {"Bi–Al": {"least_angstrom": 7.01, "mean_angstrom": 7.12, "film_atoms": 7, "film_atoms_near_the_least": 7, "near_means_within_angstrom": 0.35}, "Bi–Ti": {"least_angstrom": 2.8, "mean_angstrom": 2.88, "film_atoms": 7, "film_atoms_near_the_least": 7, "near_means_within_angstrom": 0.35}, "Bi–C": {"least_angstrom": 3.54, "mean_angstrom": 3.7, "film_atoms": 7, "film_atoms_near_the_least": 7, "near_means_within_angstrom": 0.35}}, "in_the_top_angstrom_of_a_cell_of_the_bare_face": "1 Ti", "area_angstrom2": 120.8, "film_principal_strains": [0.0447, -0.0666], "angle_as_laid_between_film_shortest_in_plane_bond_and_face_shortest_repeat_degrees": 9.8, "k_mesh": [3, 2, 1], "crystals": ["Ti₂AlC is indexed in P63/mmc, with a = 3.049 Å, c = 13.687 Å, as DFT relaxed it. It started from the Materials Project's entry mp-12990, which PET-MAD relaxed first.", "Bi is indexed in R-3m, with a = 4.521 Å, c = 12.034 Å, as DFT relaxed it. It started from the Crystallography Open Database's entry 9009658, which PET-MAD relaxed first."], "structure_relaxed_by_PET_MAD": {"cell_angstrom": [[-7.624, 2.641, 0.0], [-7.624, -13.204, 0.0], [0.0, 0.0, 34.561]], "elements": ["Al", "Al", "Al", "Al", "Al", "Al", "Al", "Al", "Al", "Al", "Al", "Al", "Al", "Al", "Al", "Ti", "Ti", "Ti", "Ti", "Ti", "Ti", "Ti", "Ti", "Ti", "Ti", "Ti", "Ti", "Ti", "Ti", "Ti", "C", "C", "C", "C", "C", "C", "C", "C", "C", "C", "C", "C", "C", "C", "C", "Ti", "Ti", "Ti", "Ti", "Ti", "Ti", "Ti", "Ti", "Ti", "Ti", "Ti", "Ti", "Ti", "Ti", "Ti", "Al", "Al", "Al", "Al", "Al", "Al", "Al", "Al", "Al", "Al", "Al", "Al", "Al", "Al", "Al", "Ti", "Ti", "Ti", "Ti", "Ti", "Ti", "Ti", "Ti", "Ti", "Ti", "Ti", "Ti", "Ti", "Ti", "Ti", "C", "C", "C", "C", "C", "C", "C", "C", "C", "C", "C", "C", "C", "C", "C", "Ti", "Ti", "Ti", "Ti", "Ti", "Ti", "Ti", "Ti", "Ti", "Ti", "Ti", "Ti", "Ti", "Ti", "Ti", "Bi", "Bi", "Bi", "Bi", "Bi", "Bi", "Bi", "Bi", "Bi", "Bi", "Bi", "Bi", "Bi", "Bi", "Bi", "Bi", "Bi", "Bi", "Bi", "Bi", "Bi", "Bi", "Bi", "Bi", "Bi", "Bi", "Bi", "Bi", "Bi", "Bi", "Bi", "Bi", "Bi", "Bi", "Bi", "Bi", "Bi", "Bi", "Bi", "Bi", "Bi", "Bi"], "positions_angstrom": [[-9.149, -8.803, 5.5], [-12.198, -8.803, 5.5], [-7.624, -11.444, 5.5], [-7.624, -6.162, 5.5], [-10.673, -6.162, 5.5], [-6.099, -8.803, 5.5], [-6.099, -3.521, 5.5], [-9.149, -3.521, 5.5], [-4.574, -6.162, 5.5], [-4.574, -0.88, 5.5], [-7.624, -0.88, 5.5], [-3.05, -3.521, 5.5], [-10.673, -11.444, 5.5], [-6.099, 1.76, 5.5], [-1.525, -0.88, 5.5], [-7.624, -9.683, 7.73], [-10.674, -9.683, 7.73], [-13.723, -9.683, 7.73], [-6.099, -7.042, 7.73], [-9.149, -7.042, 7.73], [-12.198, -7.042, 7.73], [-4.575, -4.402, 7.73], [-7.624, -4.402, 7.73], [-10.674, -4.402, 7.73], [-3.05, -1.761, 7.73], [-6.099, -1.761, 7.73], [-9.149, -1.761, 7.73], [-9.149, -12.324, 7.73], [-4.575, 0.88, 7.73], [-7.624, 0.88, 7.73], [-6.099, -10.564, 8.892], [-9.149, -10.564, 8.892], [-12.198, -10.564, 8.892], [-4.574, -7.923, 8.892], [-7.624, -7.923, 8.892], [-10.673, -7.923, 8.892], [-3.05, -5.282, 8.892], [-6.099, -5.282, 8.892], [-9.149, -5.282, 8.892], [-1.525, -2.641, 8.892], [-4.574, -2.641, 8.892], [-7.624, -2.641, 8.892], [-0.0, -0.0, 8.892], [-3.05, -0.0, 8.892], [-6.099, -0.0, 8.892], [-9.148, -8.803, 10.03], [-12.198, -8.803, 10.03], [-7.624, -11.444, 10.03], [-7.624, -6.162, 10.03], [-10.673, -6.162, 10.03], [-6.099, -8.803, 10.03], [-6.099, -3.521, 10.03], [-9.148, -3.521, 10.03], [-4.574, -6.162, 10.03], [-4.574, -0.88, 10.03], [-7.624, -0.88, 10.03], [-3.049, -3.521, 10.03], [-10.673, -11.444, 10.03], [-6.099, 1.76, 10.03], [-1.525, -0.88, 10.03], [-7.618, -9.686, 12.311], [-10.675, -9.677, 12.303], [-13.724, -9.681, 12.31], [-6.106, -7.055, 12.303], [-9.151, -7.047, 12.306], [-12.209, -7.041, 12.308], [-4.582, -4.391, 12.303], [-7.617, -4.398, 12.305], [-10.674, -4.405, 12.298], [-3.057, -1.758, 12.309], [-6.105, -1.758, 12.312], [-9.143, -1.753, 12.306], [-9.139, -12.327, 12.306], [-4.583, 0.872, 12.303], [-7.624, 0.873, 12.311], [-9.138, -8.811, 14.583], [-12.208, -8.788, 14.584], [-7.604, -11.445, 14.592], [-7.625, -6.173, 14.575], [-10.686, -6.176, 14.575], [-6.1, -8.824, 14.599], [-6.106, -3.505, 14.589], [-9.132, -3.525, 14.564], [-4.584, -6.173, 14.554], [-4.591, -0.898, 14.59], [-7.615, -0.894, 14.603], [-3.055, -3.513, 14.578], [-10.668, -11.456, 14.558], [-6.105, 1.752, 14.584], [-1.525, -0.894, 14.585], [-6.094, -10.568, 15.8], [-9.136, -10.584, 15.73], [-12.194, -10.559, 15.707], [-4.586, -7.933, 15.742], [-7.619, -7.938, 15.743], [-10.671, -7.92, 15.732], [-3.051, -5.291, 15.693], [-6.105, -5.275, 15.708], [-9.15, -5.294, 15.705], [-1.521, -2.652, 15.737], [-4.58, -2.641, 15.77], [-7.621, -2.65, 15.778], [0.003, -0.002, 15.732], [-3.06, -0.022, 15.72], [-6.105, -0.011, 15.766], [-7.634, -9.696, 16.9], [-10.67, -9.688, 16.788], [-13.704, -9.706, 16.883], [-6.105, -7.028, 16.837], [-9.143, -7.037, 16.868], [-12.182, -7.039, 16.917], [-4.578, -4.428, 16.812], [-7.63, -4.424, 16.866], [-10.666, -4.401, 16.786], [-3.05, -1.768, 16.888], [-6.094, -1.765, 16.941], [-9.176, -1.779, 16.839], [-9.157, -12.344, 16.833], [-4.566, 0.889, 16.811], [-7.634, 0.887, 16.876], [-14.174, -5.634, 19.358], [-9.789, -4.991, 19.357], [-13.344, -1.373, 19.338], [-15.396, -9.664, 19.361], [-18.81, -6.311, 19.38], [-16.248, -13.793, 19.368], [-19.632, -10.722, 19.362], [-16.152, -7.201, 21.075], [-11.8, -6.579, 21.154], [-15.069, -3.145, 21.161], [-17.227, -11.479, 21.156], [-13.029, -10.76, 21.044], [-10.671, -2.381, 20.876], [-21.57, -12.203, 21.194], [-17.117, -4.89, 23.438], [-12.76, -4.135, 23.438], [-8.404, -3.381, 23.438], [-18.206, -9.04, 23.438], [-13.849, -8.285, 23.438], [-19.295, -13.19, 23.438], [-14.938, -12.435, 23.438], [-14.575, -5.77, 25.05], [-10.219, -5.015, 25.05], [-13.486, -1.62, 25.05], [-15.664, -9.92, 25.05], [-18.932, -6.524, 25.05], [-16.754, -14.07, 25.05], [-20.021, -10.674, 25.05], [-16.39, -7.405, 27.449], [-12.034, -6.65, 27.449], [-15.301, -3.255, 27.449], [-17.48, -11.555, 27.449], [-13.123, -10.8, 27.449], [-10.945, -2.5, 27.449], [-21.836, -12.309, 27.449], [-17.117, -4.89, 29.062], [-12.76, -4.135, 29.062], [-8.404, -3.381, 29.062], [-18.206, -9.04, 29.062], [-13.849, -8.285, 29.062], [-19.295, -13.19, 29.062], [-14.938, -12.435, 29.062]]}, "structure_relaxed_by_DFT": {"cell_angstrom": [[-7.624, 2.641, 0.0], [-7.624, -13.204, 0.0], [0.0, 0.0, 34.561]], "elements": ["Al", "Al", "Al", "Al", "Al", "Al", "Al", "Al", "Al", "Al", "Al", "Al", "Al", "Al", "Al", "Ti", "Ti", "Ti", "Ti", "Ti", "Ti", "Ti", "Ti", "Ti", "Ti", "Ti", "Ti", "Ti", "Ti", "Ti", "C", "C", "C", "C", "C", "C", "C", "C", "C", "C", "C", "C", "C", "C", "C", "Ti", "Ti", "Ti", "Ti", "Ti", "Ti", "Ti", "Ti", "Ti", "Ti", "Ti", "Ti", "Ti", "Ti", "Ti", "Al", "Al", "Al", "Al", "Al", "Al", "Al", "Al", "Al", "Al", "Al", "Al", "Al", "Al", "Al", "Ti", "Ti", "Ti", "Ti", "Ti", "Ti", "Ti", "Ti", "Ti", "Ti", "Ti", "Ti", "Ti", "Ti", "Ti", "C", "C", "C", "C", "C", "C", "C", "C", "C", "C", "C", "C", "C", "C", "C", "Ti", "Ti", "Ti", "Ti", "Ti", "Ti", "Ti", "Ti", "Ti", "Ti", "Ti", "Ti", "Ti", "Ti", "Ti", "Bi", "Bi", "Bi", "Bi", "Bi", "Bi", "Bi", "Bi", "Bi", "Bi", "Bi", "Bi", "Bi", "Bi", "Bi", "Bi", "Bi", "Bi", "Bi", "Bi", "Bi", "Bi", "Bi", "Bi", "Bi", "Bi", "Bi", "Bi", "Bi", "Bi", "Bi", "Bi", "Bi", "Bi", "Bi", "Bi", "Bi", "Bi", "Bi", "Bi", "Bi", "Bi"], "positions_angstrom": [[-9.149, -8.803, 5.5], [-12.198, -8.803, 5.5], [-7.624, -11.444, 5.5], [-7.624, -6.162, 5.5], [-10.673, -6.162, 5.5], [-6.099, -8.803, 5.5], [-6.099, -3.521, 5.5], [-9.149, -3.521, 5.5], [-4.574, -6.162, 5.5], [-4.574, -0.88, 5.5], [-7.624, -0.88, 5.5], [-3.05, -3.521, 5.5], [-10.673, -11.444, 5.5], [-6.099, 1.76, 5.5], [-1.525, -0.88, 5.5], [-7.624, -9.683, 7.73], [-10.674, -9.683, 7.73], [-13.723, -9.683, 7.73], [-6.099, -7.042, 7.73], [-9.149, -7.042, 7.73], [-12.198, -7.042, 7.73], [-4.575, -4.402, 7.73], [-7.624, -4.402, 7.73], [-10.674, -4.402, 7.73], [-3.05, -1.761, 7.73], [-6.099, -1.761, 7.73], [-9.149, -1.761, 7.73], [-9.149, -12.324, 7.73], [-4.575, 0.88, 7.73], [-7.624, 0.88, 7.73], [-6.099, -10.564, 8.892], [-9.149, -10.564, 8.892], [-12.198, -10.564, 8.892], [-4.574, -7.923, 8.892], [-7.624, -7.923, 8.892], [-10.673, -7.923, 8.892], [-3.05, -5.282, 8.892], [-6.099, -5.282, 8.892], [-9.149, -5.282, 8.892], [-1.525, -2.641, 8.892], [-4.574, -2.641, 8.892], [-7.624, -2.641, 8.892], [-0.0, -0.0, 8.892], [-3.05, -0.0, 8.892], [-6.099, -0.0, 8.892], [-9.148, -8.803, 10.03], [-12.198, -8.803, 10.03], [-7.624, -11.444, 10.03], [-7.624, -6.162, 10.03], [-10.673, -6.162, 10.03], [-6.099, -8.803, 10.03], [-6.099, -3.521, 10.03], [-9.148, -3.521, 10.03], [-4.574, -6.162, 10.03], [-4.574, -0.88, 10.03], [-7.624, -0.88, 10.03], [-3.049, -3.521, 10.03], [-10.673, -11.444, 10.03], [-6.099, 1.76, 10.03], [-1.525, -0.88, 10.03], [-7.634, -9.675, 12.307], [-10.674, -9.697, 12.319], [-13.722, -9.688, 12.31], [-6.102, -7.049, 12.297], [-9.156, -7.053, 12.305], [-12.211, -7.052, 12.306], [-4.572, -4.397, 12.3], [-7.607, -4.403, 12.3], [-10.677, -4.404, 12.296], [-3.058, -1.76, 12.309], [-6.082, -1.758, 12.31], [-9.139, -1.751, 12.301], [-9.159, -12.322, 12.312], [-4.558, 0.869, 12.318], [-7.619, 0.875, 12.308], [-9.155, -8.813, 14.589], [-12.199, -8.814, 14.58], [-7.629, -11.433, 14.569], [-7.628, -6.168, 14.554], [-10.693, -6.161, 14.559], [-6.115, -8.796, 14.572], [-6.08, -3.517, 14.566], [-9.139, -3.518, 14.546], [-4.579, -6.166, 14.551], [-4.559, -0.89, 14.602], [-7.597, -0.891, 14.566], [-3.046, -3.521, 14.567], [-10.67, -11.454, 14.609], [-6.076, 1.743, 14.578], [-1.532, -0.892, 14.567], [-6.095, -10.564, 15.713], [-9.147, -10.563, 15.776], [-12.203, -10.577, 15.773], [-4.585, -7.902, 15.709], [-7.633, -7.925, 15.752], [-10.686, -7.917, 15.733], [-3.042, -5.294, 15.676], [-6.105, -5.284, 15.71], [-9.164, -5.266, 15.671], [-1.505, -2.663, 15.72], [-4.554, -2.652, 15.76], [-7.607, -2.65, 15.72], [0.008, -0.013, 15.668], [-3.044, -0.018, 15.782], [-6.085, -0.016, 15.758], [-7.596, -9.69, 16.882], [-10.694, -9.676, 16.882], [-13.756, -9.695, 16.844], [-6.111, -7.022, 16.855], [-9.163, -6.997, 16.816], [-12.218, -7.017, 16.842], [-4.562, -4.432, 16.83], [-7.623, -4.409, 16.822], [-10.663, -4.381, 16.854], [-3.017, -1.801, 16.891], [-6.097, -1.782, 16.889], [-9.135, -1.775, 16.824], [-9.101, -12.362, 16.847], [-4.577, 0.857, 16.917], [-7.618, 0.871, 16.823], [-12.27, -5.261, 19.248], [-8.933, -5.31, 19.331], [-13.719, -1.233, 19.282], [-13.112, -8.35, 19.298], [-16.819, -5.883, 19.158], [-15.323, -14.007, 19.313], [-18.053, -8.878, 19.202], [-15.233, -7.115, 21.49], [-11.0, -8.504, 21.728], [-14.199, -4.262, 21.41], [-15.24, -10.816, 19.296], [-12.177, -11.31, 21.637], [-10.61, -2.211, 19.276], [-19.625, -11.65, 19.316], [-16.486, -4.858, 24.021], [-12.13, -4.103, 24.021], [-7.774, -3.349, 24.021], [-17.575, -9.008, 24.021], [-13.219, -8.253, 24.021], [-18.664, -13.158, 24.021], [-14.308, -12.403, 24.021], [-13.945, -5.738, 25.634], [-9.589, -4.984, 25.634], [-12.856, -1.588, 25.634], [-15.034, -9.888, 25.634], [-18.301, -6.493, 25.634], [-16.123, -14.038, 25.634], [-19.39, -10.643, 25.634], [-15.76, -7.373, 28.032], [-11.404, -6.618, 28.032], [-14.671, -3.223, 28.032], [-16.849, -11.523, 28.032], [-12.493, -10.768, 28.032], [-10.315, -2.469, 28.032], [-21.206, -12.278, 28.032], [-16.486, -4.858, 29.645], [-12.13, -4.103, 29.645], [-7.774, -3.349, 29.645], [-17.575, -9.008, 29.645], [-13.219, -8.253, 29.645], [-18.664, -13.158, 29.645], [-14.308, -12.403, 29.645]]}, "work_of_adhesion_is_capped": "The calculated work to part is larger than the metal's own work of cohesion, so the work of adhesion is the latter. The work to part is the interface's, and a margin of under about 0.1 J/m² doesn't settle which would break first.", "notes_on_the_results": {"warnings": ["The first layer's atoms have moved sideways against one another by 1.2 Å in rms, so that layer has turned or rearranged under the rest of the film, and the results are for that structure. In PET-MAD this placing takes 1.68 J/m² to part, against a median of 1.68 for all 16.", "Relaxed from where they part, the two sides would give 3.04 J/m². The work to part is less, since a side lies lower when it's relaxed as it was first made."]}, "run_times": ["search of a film's placings with PET-MAD (162 atoms): 136 s on 16 vCPUs (AMD EPYC).", "r²SCAN+rVV10 relaxation of a slab, 8 runs (42 to 162 atoms): 52 to 3,415 s each on 16 vCPUs (AMD EPYC, Intel Xeon)."]}